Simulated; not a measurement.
{"formula": "TaCuSn2", "space_group": "P4/nmm", "property": "optical response and colour of a metal", "method": {"name": "r²SCAN", "program": "dft", "known_error": "In our tests on 21 metals, its reflectance near 633 nm missed the measured one by 4 percentage points in the median, but by 19 to 28 in copper, TiN and AuAl₂, and in an earlier test by 38 in VN."}, "notes": ["The spectrum is that of independent particles, without local fields or spin–orbit coupling. The free electrons' damping isn't calculated, but taken as 0.1 eV. The transitions between bands are smeared by 0.1 eV, and their lifetimes, which would smooth peaks and dips, are left out.", "A reflectance is a flat surface's at normal incidence, and the colour is that of its mirror reflection in daylight. They and ε are means over polarisations. The film is free-standing and has that mean ε, and the sunlight is AM1.5G. The sphere is far smaller than the wavelength, and a value for a range is a mean over photon energy.", "r²SCAN puts the filled d bands of Cu too high, so any transitions from them begin too low, in a true metal by some tenths of an eV.", "The lowest plasmon is taken as the first energy at which ε₁ rises through zero with an ε₂ under 2, or under 5 if that zero is sharp. The strongest peak of energy loss can lie far higher. Over 8 eV ε₁ often grazes zero, so the plasmon can be many eV wide, and another zero could have counted. Its energy hasn't been tested against measurement.", "The remaining notes are on the crystal's structure and ground state.", "r²SCAN puts grey tin, the reference for Sn, about 0.1 eV per atom too far below white tin, the metal (against the real difference in Mehl et al., arXiv:2010.07168). So a metal's formation energy can be about 0.1 eV too high for each Sn atom, as our fit to measured intermetallics also finds, with a wide scatter. That changes its energy above the hull only where elemental Sn is a competing phase."], "structure": {"origin_choice": 2, "cell": {"a": 4.054, "c": 9.03}, "sites": [["Ta", "2c", 0.25, 0.25, 0.2595], ["Cu", "2a", 0.75, 0.25, 0], ["Sn", "2b", 0.75, 0.25, 0.5], ["Sn", "2c", 0.25, 0.25, 0.8198]], "relaxed_in": "r²SCAN", "starting_structure": "a guess, made by putting other elements into a known structure and scaling its cell"}, "values": {"unscreened_plasma_energy_of_free_electrons_eV": 1.81, "least_unscreened_plasma_energy_over_polarisations_eV": 1.35, "polarisation_of_plasmon_and_onset": "across c", "lowest_plasmon_eV": 16.3, "interband_onset_eV": null, "reflectance_percent": {"450 nm": 54, "550 nm": 55, "633 nm": 55, "650 nm": 55}, "permittivity_at_633_nm": {"ε1": 12, "ε2": 28}, "interband_ε2": {"0.5 eV": 23, "0.75 eV": 24, "1 eV": 23, "1.25 eV": 37, "1.5 eV": 31, "2 eV": 28, "3 eV": 19, "5 eV": 15}, "colour_CIELAB": {"L*": 79, "a*": -1, "b*": 1, "C*": 1}, "sunlight_absorbed_by_an_opaque_piece_percent": 45, "daylight_through_a_10_nm_film_percent": 15, "width_of_hyperbolic_range_eV": 0.0, "absorption_of_a_small_sphere_in_water_um2_per_um3": {"400 to 700 nm": 9.6, "700 to 1350 nm": 2.8}, "mean_interband_ε2_from_800_to_2500_nm": 28}, "ground_state": {"method": "r²SCAN", "program": "dft", "energy_above_hull_meV_per_atom": 188, "magnetic_order": "none"}, "notes_on_the_results": {"notes": ["The free electrons' plasma energy is 1.81 eV (2.0 across c and 1.3 along c). The plasmon is given for light polarised across c, where the crystal conducts best. That polarisation's ε₁ first rises through zero at 0.35 eV, but with an ε₂ of 32 that is too damped to count as a plasmon. The lowest zero that is sharp, or has little loss, is the plasmon at 16.30 eV.", "Up to 8 eV, the mean ε₂ of the transitions between bands has a local peak of 38 at 1.3 eV. For light polarised across c, the ε₂ of the transitions between bands is already over 1 at 0.3 eV, the lowest energy that is looked at, so no onset is given. A clear window, in which it stays under 1 just above the plasmon, is looked for only where the plasmon lies under 5 eV.", "At 633 nm, depending on the polarisation, it reflects 54% across c and 57% along c, a contrast of 3 points.", "The absorption of a small sphere of it in water has no strong, clear peak between 0.5 and 5 eV, but rises to 37 μm² per μm³ by 5 eV. The sphere's plasmon needs ε₁ near −3.5 and a small ε₂.", "From 3.55 eV to 4.14 eV, ε₁ is negative for one polarisation and positive for another. But to count as hyperbolic it has to be larger in size than ε₂ in both, and no such range is 0.05 eV wide. Within that stretch it comes nearest at 3.62 eV, where ε is 2.1 + 20i across c and −2.3 + 21i along c."]}, "run_times": {"this_property": ["r²SCAN single point with independent-particle optics (8 atoms, 384 k-points, 192-point k-mesh for the optics, 115 bands, k·p interpolation between the k-points): 58 s on 4 vCPUs (AMD EPYC)."]}}